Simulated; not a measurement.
{"formula": "BiCdNpO6", "space_group": "P-31c", "property": "Mössbauer parameters", "of": {"nucleus": "237Np"}, "method": {"name": "r²SCAN", "program": "dft", "known_error": "In our tests its isomer shifts missed 6 measured ones by 6 mm/s on average, of a range of 92."}, "notes": ["The parameters are for atoms at rest. They are calculated with harder PAW data than usual. Velocities are for the γ ray of 59.54 keV. The coupling is eQVzz, for the ground level's tabulated quadrupole moment Q of +3886 mb (Stone, IAEA, INDC(NDS)-0833, 2021).", "The isomer shift is against NpAl₂, from the density at the nucleus by a straight line that is fitted to the measured shifts of 6 sites. So few sites, of which only one is in a metal, make the known error itself unsure. The one of Np(VI) was missed by 16 mm/s when it was left out of the fit. We haven't compared this nucleus's calculated couplings with measured ones.", "Spin–orbit coupling is left out, which can move the gradients at and beside Bi and Np. In our tests it moved some heavy elements' by next to nothing, and Bi's in Bi₂Se₃ by over half.", "The remaining notes are on the crystal's structure and ground state.", "Where empty 5f levels set the gap, that in r²SCAN can be far narrower than a hybrid functional's, and we haven't tested it against measurement.", "With spin–orbit coupling a gap in r²SCAN is usually too narrow, so it needn't be nearer the real one than the gap without."], "structure": {"cell": {"a": 5.622, "c": 9.783}, "sites": [["Bi", "2b", 0, 0, 0], ["Cd", "2c", "1/3", "2/3", 0.25], ["Np", "2d", "2/3", "1/3", 0.25], ["O", "12i", 0.038, 0.3659, 0.6341]], "relaxed_in": "r²SCAN", "starting_structure": "a calculated one from the Alexandria database"}, "values": {"sites": {"Np": {"isomer_shift_mm_per_s": -80, "quadrupole_coupling_mm_per_s": null}}}, "ground_state": {"method": "r²SCAN", "program": "dft", "energy_above_hull_meV_per_atom": 103, "magnetic_order": "none"}, "notes_on_the_results": {"notes": ["At Np the calculation gives a quadrupole coupling eQVzz of −4.08 mm/s, from Vzz = −2.08 along c and η = 0, with Vzz in 10²¹ V/m².", "No quadrupole coupling is given as a value, since the f shell may be partly filled, and this calculation can't be relied on for which of its orbitals are filled."]}, "run_times": {"this_property": ["r²SCAN single point with electric field gradients (18 atoms, 196 k-points, 800 eV cutoff): 78 s on 4 vCPUs (Intel Xeon)."]}}